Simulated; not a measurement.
{"formula": "MoSI", "space_group": "F-43m", "property": "Bader charges", "method": {"name": "r²SCAN, with Bader's analysis of the density", "program": "our DFT code", "known_error": "In our tests on over 100 crystals, our DFT code's and VASP's mean charges of an element differed by 0.01 e in the median, and by about 0.3 e at most, in perchlorates, where our DFT code's match a calculation with all the electrons."}, "notes": ["A Bader charge is not an oxidation state: in a salt it's usually smaller, and in an alloy it also counts how the atoms share the space.", "Our own script averages the atoms' charges, and gives any maximum of the density on a bond between two like atoms of a non-metal or metalloid to those atoms.", "The values leave out spin–orbit coupling."], "structure": {"cell": {"a": 10.471}, "sites": [["Mo", "16e", 0.0939, 0.0939, 0.0939], ["S", "16e", 0.8738, 0.8738, 0.8738], ["I", "16e", 0.3736, 0.3736, 0.3736]], "relaxed_in": "r²SCAN", "starting_structure": "a calculated one from the Materials Project"}, "values": {"mean_charges_e": {"Mo": 1.11, "S": -0.72, "I": -0.39}, "mean_basin_volumes_Å3": {"Mo": 14.0, "S": 24.2, "I": 33.6}}, "ground_state": {"method": "r²SCAN", "program": "our DFT code", "energy_above_hull_meV_per_atom": 0, "magnetic_order": "none"}, "notes_on_the_results": {"notes": ["The remaining notes are on the crystal's structure and ground state.", "At its size, the gap in r²SCAN is typically 20 to 40% too narrow, by our tests, and can be under half the real one."]}, "run_times": {"this_property": ["Our DFT code, r²SCAN single point with Bader charges (12 atoms, 5×5×5 k-mesh): 24 s on 4 vCPUs (Intel Xeon)."]}}